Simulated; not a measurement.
{"series": "recombinative desorption, as the face changes (reaction: Cl* + H* → HCl(g); crystal: Si; cover of the other sites: H; site's atoms: Ge and Ge)", "what_changes": "the face", "about": "These values are gathered from the members' own records, and the series may have further members that aren't given here. A pair of members is compared in the methods that have both. The methods disagree on it if two put it in opposite orders, each by more than any stated margin, and it's otherwise too close to tell if one is within that margin. Signs are counted likewise. A percentage is null where the mean size is within the margin. Agreement between methods doesn't show that they're right.", "quantities": [{"quantity": "the barrier from the lowest earlier minimum on the surface to the saddle, in eV", "methods_and_checks": [{"for": ["(001)-2×1 with rebonded SB steps, at two neighbouring rebonded atoms at a step's foot (Ge–Cl and Ge–H)", "(111), at two neighbouring top atoms (Ge–Cl and Ge–H)"], "about": "Plane-wave PAW DFT on slabs in the DFT code, with no zero-point terms. A learned potential proposed the structures, r²SCAN+rVV10 converged them, and any other method is a single point on those. This sort of step missed our check against measurements. Against 6 measured barriers to the desorption of H₂ from Si, Ge and diamond, and of HCl and HBr from Ge, with zero-point terms added and the lowest of our mechanisms for each, r²SCAN+rVV10 was off by 0.33 eV on average (15% of their mean size), and too high in 4. On the same structures the error was 0.34 eV (15%) in HSE06-D3(BJ), 0.43 eV (19%) in rev-vdW-DF2, 0.49 eV (21%) in RPBE. Of 8 differences over 0.3 eV between those cases, r²SCAN+rVV10 had the right sign in 8, and was off by 0.63 eV (39%) on average. Most of the references rest on desorption peaks with an assumed prefactor, and are uncertain by about 15%. The largest misses, on diamond, are each for one mechanism. RPBE has no dispersion term, so can put a state that dispersion binds, as it does a large adsorbed molecule, far too high. The methods' agreement is therefore also counted without it."}, {"for": ["(001)-2×1 with unrebonded SB steps, at two neighbouring atoms of a step's edge (Ge–Cl and Ge–H)", "(001)-2×1, at the two atoms of one dimer (Ge–Cl and Ge–H)", "(110), at two bonded surface atoms (Ge–Cl and Ge–H)"], "about": "Plane-wave PAW DFT on slabs in the DFT code, with no zero-point terms. A learned potential proposed the structures, r²SCAN+rVV10 converged them, and any other method is a single point on those. This sort of step missed our check against measurements. Against 6 measured barriers to the desorption of H₂ from Si, Ge and diamond, and of HCl and HBr from Ge, with zero-point terms added and the lowest of our mechanisms for each, r²SCAN+rVV10 was off by 0.33 eV on average (15% of their mean size), and too high in 4. On the same structures the error was 0.34 eV (15%) in HSE06-D3(BJ), 0.43 eV (19%) in rev-vdW-DF2, 0.49 eV (21%) in RPBE. Of 8 differences over 0.3 eV between those cases, r²SCAN+rVV10 had the right sign in 8, and was off by 0.63 eV (39%) on average. Most of the references rest on desorption peaks with an assumed prefactor, and are uncertain by about 15%. The largest misses, on diamond, are each for one mechanism. RPBE has no dispersion term, so can put a state that dispersion binds, as it does a large adsorbed molecule, far too high. The methods' agreement is therefore also counted without it. A value “on a cluster” is a hybrid's on the slab, corrected to the named method on a cluster that is cut from it, and so isn't independent of that hybrid's."}], "members": [{"member": "(001)-2×1 with rebonded SB steps, at two neighbouring rebonded atoms at a step's foot (Ge–Cl and Ge–H)", "note": "No path was found."}, {"member": "(001)-2×1 with unrebonded SB steps, at two neighbouring atoms of a step's edge (Ge–Cl and Ge–H)", "note": "Its own record lists a doubt. Its saddle is very loose, or another motion's.", "r²SCAN+rVV10": 2.25, "CCSD(T) on a cluster": 2.31, "HSE06-D3(BJ)": 2.22, "rev-vdW-DF2": 1.97, "RPBE": 1.96, "ωB97M-V on a cluster": 2.23}, {"member": "(001)-2×1, at the two atoms of one dimer (Ge–Cl and Ge–H)", "note": "The path rises with no saddle."}, {"member": "(110), at two bonded surface atoms (Ge–Cl and Ge–H)", "r²SCAN+rVV10": 2.04, "CCSD(T) on a cluster": 2.25, "HSE06-D3(BJ)": 2.07, "rev-vdW-DF2": 1.79, "RPBE": 1.76, "ωB97M-V on a cluster": 2.24}, {"member": "(111), at two neighbouring top atoms (Ge–Cl and Ge–H)", "note": "Its own record lists a doubt. Its saddle is very loose, or another motion's.", "r²SCAN+rVV10": 2.22, "HSE06-D3(BJ)": 2.2, "rev-vdW-DF2": 1.91, "RPBE": 1.9}], "agreement": {"margin": 0.03, "all methods but CCSD(T) on a cluster and RPBE and ωB97M-V on a cluster": {"on_each_member's_sign": {"agree": 3, "disagree": 0}, "on_each_pair's_order": {"agree": 2, "disagree": 0, "too_close_to_tell": 1}}, "all methods": {"on_each_member's_sign": {"agree": 3, "disagree": 0}, "on_each_pair's_order": {"agree": 1, "disagree": 0, "too_close_to_tell": 2}}, "HSE06-D3(BJ) against r²SCAN+rVV10": {"on_each_member's_sign": {"agree": 3, "disagree": 0}, "on_each_pair's_order": {"agree": 2, "disagree": 0, "too_close_to_tell": 1}, "mean_difference": -0.00667, "mean_absolute_difference_as_percent_of_the_mean_size": 1.2, "mean_absolute_difference_in_changes_between_members_as_percent_of_their_mean_size": 28.6}, "rev-vdW-DF2 against r²SCAN+rVV10": {"on_each_member's_sign": {"agree": 3, "disagree": 0}, "on_each_pair's_order": {"agree": 2, "disagree": 0, "too_close_to_tell": 1}, "mean_difference": -0.28, "mean_absolute_difference_as_percent_of_the_mean_size": 12.9, "mean_absolute_difference_in_changes_between_members_as_percent_of_their_mean_size": 28.6}, "RPBE against r²SCAN+rVV10": {"on_each_member's_sign": {"agree": 3, "disagree": 0}, "on_each_pair's_order": {"agree": 2, "disagree": 0, "too_close_to_tell": 1}, "mean_difference": -0.297, "mean_absolute_difference_as_percent_of_the_mean_size": 13.7, "mean_absolute_difference_in_changes_between_members_as_percent_of_their_mean_size": 19.0}, "CCSD(T) on a cluster against r²SCAN+rVV10": {"on_each_member's_sign": {"agree": 2, "disagree": 0}, "on_each_pair's_order": {"agree": 1, "disagree": 0}, "mean_difference": 0.135, "mean_absolute_difference_as_percent_of_the_mean_size": 6.3, "mean_absolute_difference_in_changes_between_members_as_percent_of_their_mean_size": 71.4}, "ωB97M-V on a cluster against r²SCAN+rVV10": {"on_each_member's_sign": {"agree": 2, "disagree": 0}, "on_each_pair's_order": {"agree": 0, "disagree": 0, "too_close_to_tell": 1}, "mean_difference": 0.09, "mean_absolute_difference_as_percent_of_the_mean_size": 5.1, "mean_absolute_difference_in_changes_between_members_as_percent_of_their_mean_size": 104.8}}}, {"quantity": "the largest rise on the whole way from the reactants to the products, any desorption included, in eV", "methods_and_checks": [{"for": ["(001)-2×1 with rebonded SB steps, at two neighbouring rebonded atoms at a step's foot (Ge–Cl and Ge–H)", "(111), at two neighbouring top atoms (Ge–Cl and Ge–H)"], "about": "Plane-wave PAW DFT on slabs in the DFT code, with no zero-point terms. A learned potential proposed the structures, r²SCAN+rVV10 converged them, and any other method is a single point on those. This sort of step missed our check against measurements. Against 6 measured barriers to the desorption of H₂ from Si, Ge and diamond, and of HCl and HBr from Ge, with zero-point terms added and the lowest of our mechanisms for each, r²SCAN+rVV10 was off by 0.33 eV on average (15% of their mean size), and too high in 4. On the same structures the error was 0.34 eV (15%) in HSE06-D3(BJ), 0.43 eV (19%) in rev-vdW-DF2, 0.49 eV (21%) in RPBE. Of 8 differences over 0.3 eV between those cases, r²SCAN+rVV10 had the right sign in 8, and was off by 0.63 eV (39%) on average. Most of the references rest on desorption peaks with an assumed prefactor, and are uncertain by about 15%. The largest misses, on diamond, are each for one mechanism. RPBE has no dispersion term, so can put a state that dispersion binds, as it does a large adsorbed molecule, far too high. The methods' agreement is therefore also counted without it."}, {"for": ["(001)-2×1 with unrebonded SB steps, at two neighbouring atoms of a step's edge (Ge–Cl and Ge–H)", "(001)-2×1, at the two atoms of one dimer (Ge–Cl and Ge–H)", "(110), at two bonded surface atoms (Ge–Cl and Ge–H)"], "about": "Plane-wave PAW DFT on slabs in the DFT code, with no zero-point terms. A learned potential proposed the structures, r²SCAN+rVV10 converged them, and any other method is a single point on those. This sort of step missed our check against measurements. Against 6 measured barriers to the desorption of H₂ from Si, Ge and diamond, and of HCl and HBr from Ge, with zero-point terms added and the lowest of our mechanisms for each, r²SCAN+rVV10 was off by 0.33 eV on average (15% of their mean size), and too high in 4. On the same structures the error was 0.34 eV (15%) in HSE06-D3(BJ), 0.43 eV (19%) in rev-vdW-DF2, 0.49 eV (21%) in RPBE. Of 8 differences over 0.3 eV between those cases, r²SCAN+rVV10 had the right sign in 8, and was off by 0.63 eV (39%) on average. Most of the references rest on desorption peaks with an assumed prefactor, and are uncertain by about 15%. The largest misses, on diamond, are each for one mechanism. RPBE has no dispersion term, so can put a state that dispersion binds, as it does a large adsorbed molecule, far too high. The methods' agreement is therefore also counted without it. A value “on a cluster” is a hybrid's on the slab, corrected to the named method on a cluster that is cut from it, and so isn't independent of that hybrid's."}], "members": [{"member": "(001)-2×1 with rebonded SB steps, at two neighbouring rebonded atoms at a step's foot (Ge–Cl and Ge–H)", "note": "No path was found."}, {"member": "(001)-2×1 with unrebonded SB steps, at two neighbouring atoms of a step's edge (Ge–Cl and Ge–H)", "note": "Its own record lists a doubt.", "r²SCAN+rVV10": 2.4, "HSE06-D3(BJ)": 2.44, "rev-vdW-DF2": 2.31, "RPBE": 1.96}, {"member": "(001)-2×1, at the two atoms of one dimer (Ge–Cl and Ge–H)", "note": "No saddle was found.", "r²SCAN+rVV10": 2.21, "CCSD(T) on a cluster": 2.19, "HSE06-D3(BJ)": 2.19, "rev-vdW-DF2": 1.89, "RPBE": 1.57, "ωB97M-V": 2.3}, {"member": "(110), at two bonded surface atoms (Ge–Cl and Ge–H)", "r²SCAN+rVV10": 2.2, "CCSD(T) on a cluster": 2.25, "HSE06-D3(BJ)": 2.19, "rev-vdW-DF2": 1.87, "RPBE": 1.76, "ωB97M-V on a cluster": 2.26}, {"member": "(111), at two neighbouring top atoms (Ge–Cl and Ge–H)", "note": "Its own record lists a doubt.", "r²SCAN+rVV10": 2.48, "HSE06-D3(BJ)": 2.5, "rev-vdW-DF2": 2.4, "RPBE": 2.01}], "agreement": {"margin": 0.03, "all methods but RPBE and CCSD(T) on a cluster and ωB97M-V on a cluster": {"on_each_member's_sign": {"agree": 4, "disagree": 0}, "on_each_pair's_order": {"agree": 5, "disagree": 0, "too_close_to_tell": 1}}, "all methods": {"on_each_member's_sign": {"agree": 4, "disagree": 0}, "on_each_pair's_order": {"agree": 5, "disagree": 0, "too_close_to_tell": 1}}, "HSE06-D3(BJ) against r²SCAN+rVV10": {"on_each_member's_sign": {"agree": 4, "disagree": 0}, "on_each_pair's_order": {"agree": 5, "disagree": 0, "too_close_to_tell": 1}, "mean_difference": 0.0075, "mean_absolute_difference_as_percent_of_the_mean_size": 1.0, "mean_absolute_difference_in_changes_between_members_as_percent_of_their_mean_size": 20.4}, "rev-vdW-DF2 against r²SCAN+rVV10": {"on_each_member's_sign": {"agree": 4, "disagree": 0}, "on_each_pair's_order": {"agree": 5, "disagree": 0, "too_close_to_tell": 1}, "mean_difference": -0.205, "mean_absolute_difference_as_percent_of_the_mean_size": 8.8, "mean_absolute_difference_in_changes_between_members_as_percent_of_their_mean_size": 95.1}, "RPBE against r²SCAN+rVV10": {"on_each_member's_sign": {"agree": 4, "disagree": 0}, "on_each_pair's_order": {"agree": 5, "disagree": 0, "too_close_to_tell": 1}, "mean_difference": -0.498, "mean_absolute_difference_as_percent_of_the_mean_size": 21.4, "mean_absolute_difference_in_changes_between_members_as_percent_of_their_mean_size": 61.2}, "CCSD(T) on a cluster against r²SCAN+rVV10": {"on_each_member's_sign": {"agree": 2, "disagree": 0}, "on_each_pair's_order": {"agree": 0, "disagree": 0, "too_close_to_tell": 1}, "mean_difference": 0.015, "mean_absolute_difference_as_percent_of_the_mean_size": 1.6, "mean_absolute_difference_in_changes_between_members_as_percent_of_their_mean_size": null}}}, {"quantity": "the reaction energy, in eV", "methods_and_checks": [{"for": ["(001)-2×1 with rebonded SB steps, at two neighbouring rebonded atoms at a step's foot (Ge–Cl and Ge–H)", "(111), at two neighbouring top atoms (Ge–Cl and Ge–H)"], "about": "Plane-wave PAW DFT on slabs in the DFT code, with no zero-point terms. A learned potential proposed the structures, r²SCAN+rVV10 converged them, and any other method is a single point on those. This sort of step missed our check against measurements. Against 6 measured barriers to the desorption of H₂ from Si, Ge and diamond, and of HCl and HBr from Ge, with zero-point terms added and the lowest of our mechanisms for each, r²SCAN+rVV10 was off by 0.33 eV on average (15% of their mean size), and too high in 4. On the same structures the error was 0.34 eV (15%) in HSE06-D3(BJ), 0.43 eV (19%) in rev-vdW-DF2, 0.49 eV (21%) in RPBE. Of 8 differences over 0.3 eV between those cases, r²SCAN+rVV10 had the right sign in 8, and was off by 0.63 eV (39%) on average. Most of the references rest on desorption peaks with an assumed prefactor, and are uncertain by about 15%. The largest misses, on diamond, are each for one mechanism. RPBE has no dispersion term, so can put a state that dispersion binds, as it does a large adsorbed molecule, far too high. The methods' agreement is therefore also counted without it."}, {"for": ["(001)-2×1 with unrebonded SB steps, at two neighbouring atoms of a step's edge (Ge–Cl and Ge–H)", "(001)-2×1, at the two atoms of one dimer (Ge–Cl and Ge–H)", "(110), at two bonded surface atoms (Ge–Cl and Ge–H)"], "about": "Plane-wave PAW DFT on slabs in the DFT code, with no zero-point terms. A learned potential proposed the structures, r²SCAN+rVV10 converged them, and any other method is a single point on those. This sort of step missed our check against measurements. Against 6 measured barriers to the desorption of H₂ from Si, Ge and diamond, and of HCl and HBr from Ge, with zero-point terms added and the lowest of our mechanisms for each, r²SCAN+rVV10 was off by 0.33 eV on average (15% of their mean size), and too high in 4. On the same structures the error was 0.34 eV (15%) in HSE06-D3(BJ), 0.43 eV (19%) in rev-vdW-DF2, 0.49 eV (21%) in RPBE. Of 8 differences over 0.3 eV between those cases, r²SCAN+rVV10 had the right sign in 8, and was off by 0.63 eV (39%) on average. Most of the references rest on desorption peaks with an assumed prefactor, and are uncertain by about 15%. The largest misses, on diamond, are each for one mechanism. RPBE has no dispersion term, so can put a state that dispersion binds, as it does a large adsorbed molecule, far too high. The methods' agreement is therefore also counted without it. A value “on a cluster” is a hybrid's on the slab, corrected to the named method on a cluster that is cut from it, and so isn't independent of that hybrid's."}], "members": [{"member": "(001)-2×1 with rebonded SB steps, at two neighbouring rebonded atoms at a step's foot (Ge–Cl and Ge–H)", "r²SCAN+rVV10": 2.38, "HSE06-D3(BJ)": 2.4, "rev-vdW-DF2": 2.23, "RPBE": 1.91}, {"member": "(001)-2×1 with unrebonded SB steps, at two neighbouring atoms of a step's edge (Ge–Cl and Ge–H)", "note": "Its own record lists a doubt.", "r²SCAN+rVV10": 2.4, "HSE06-D3(BJ)": 2.44, "rev-vdW-DF2": 2.31, "RPBE": 1.79}, {"member": "(001)-2×1, at the two atoms of one dimer (Ge–Cl and Ge–H)", "r²SCAN+rVV10": 2.21, "CCSD(T) on a cluster": 2.19, "HSE06-D3(BJ)": 2.19, "rev-vdW-DF2": 1.89, "RPBE": 1.57, "ωB97M-V": 2.3}, {"member": "(110), at two bonded surface atoms (Ge–Cl and Ge–H)", "r²SCAN+rVV10": 2.2, "CCSD(T) on a cluster": 2.21, "HSE06-D3(BJ)": 2.19, "rev-vdW-DF2": 1.87, "RPBE": 1.44, "ωB97M-V on a cluster": 2.26}, {"member": "(111), at two neighbouring top atoms (Ge–Cl and Ge–H)", "note": "Its own record lists a doubt.", "r²SCAN+rVV10": 2.48, "HSE06-D3(BJ)": 2.5, "rev-vdW-DF2": 2.4, "RPBE": 2.01}], "agreement": {"margin": 0.03, "all methods but RPBE and CCSD(T) on a cluster and ωB97M-V on a cluster": {"on_each_member's_sign": {"agree": 5, "disagree": 0}, "on_each_pair's_order": {"agree": 8, "disagree": 0, "too_close_to_tell": 2}}, "all methods": {"on_each_member's_sign": {"agree": 5, "disagree": 0}, "on_each_pair's_order": {"agree": 8, "disagree": 1, "too_close_to_tell": 1}}, "HSE06-D3(BJ) against r²SCAN+rVV10": {"on_each_member's_sign": {"agree": 5, "disagree": 0}, "on_each_pair's_order": {"agree": 8, "disagree": 0, "too_close_to_tell": 2}, "mean_difference": 0.01, "mean_absolute_difference_as_percent_of_the_mean_size": 0.9, "mean_absolute_difference_in_changes_between_members_as_percent_of_their_mean_size": 20.0}, "rev-vdW-DF2 against r²SCAN+rVV10": {"on_each_member's_sign": {"agree": 5, "disagree": 0}, "on_each_pair's_order": {"agree": 8, "disagree": 0, "too_close_to_tell": 2}, "mean_difference": -0.194, "mean_absolute_difference_as_percent_of_the_mean_size": 8.3, "mean_absolute_difference_in_changes_between_members_as_percent_of_their_mean_size": 97.3}, "RPBE against r²SCAN+rVV10": {"on_each_member's_sign": {"agree": 5, "disagree": 0}, "on_each_pair's_order": {"agree": 8, "disagree": 0, "too_close_to_tell": 2}, "mean_difference": -0.59, "mean_absolute_difference_as_percent_of_the_mean_size": 25.3, "mean_absolute_difference_in_changes_between_members_as_percent_of_their_mean_size": 100.0}, "CCSD(T) on a cluster against r²SCAN+rVV10": {"on_each_member's_sign": {"agree": 2, "disagree": 0}, "on_each_pair's_order": {"agree": 0, "disagree": 0, "too_close_to_tell": 1}, "mean_difference": -0.005, "mean_absolute_difference_as_percent_of_the_mean_size": 0.7, "mean_absolute_difference_in_changes_between_members_as_percent_of_their_mean_size": null}}}]}